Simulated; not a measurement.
{"formula": "MgAl7", "space_group": "Fm-3m", "property": "surface energy and work function", "of": {"face": "(1 0 0)", "terminations": ["MgAl3, with 4 Al at 2.02 Å beneath it as cut", "4 Al, with MgAl3 at 2.02 Å beneath it as cut"]}, "method": {"name": "r²SCAN on a slab", "program": "dft", "known_error": "In our r²SCAN tests, work functions were 0.2 eV too low on average and up to 0.7 (37 faces of 16 crystals), and five elements' mean surface energies within 21% of measurement; compounds' are untested."}, "notes": ["The surface stress is rough: in our test on one face of a metal, it went from 0.8 to 1.9 N/m with the mesh and the thickness.", "The cut breaks 36.6 Al–Al (2.86 Å) and 12.2 Mg–Al (2.86 Å) bonds per nm², for the two new faces together.", "The slab's two sides differ, so its energy and stress are their means, and any pair of numbers is in the order of the terminations.", "The slab is bare and stoichiometric. A learned potential (PET-OMat) chose its cut and starting positions, from which r²SCAN relaxed it, with its middle held. A reconstruction may have been missed, and no other thickness was tried."], "values": {"mean_surface_energy_J_per_m2": 1.04, "work_function_eV": [4.1, 4.4], "mean_tensile_surface_stress_averaged_over_directions_N_per_m": 1.5, "outer_atoms_move_out_from_slab_middle_A": [{"Mg": 0.31, "Al": -0.04}, {"Al": 0.04}]}, "structure": {"cell": {"a": 8.095}, "sites": [["Mg", "4a", 0, 0, 0], ["Al", "4b", 0.5, 0.5, 0.5], ["Al", "24d", 0, 0.25, 0.25]], "relaxed_in": "r²SCAN", "starting_structure": "a calculated one from the Alexandria database", "slab": {"atoms": 24, "thickness_A": 12.1, "surface_cell": {"a": 5.72, "b": 5.72, "gamma": 90.0}}}, "ground_state": {"method": "r²SCAN", "program": "dft", "energy_above_hull_meV_per_atom": 20, "magnetic_order": "none"}, "run_times": {"this_property": ["The learned potential PET-OMat, first guess at the structure, which DFT may not use (8 atoms): 14 s on 4 vCPUs (AMD EPYC).", "The learned potential PET-OMat, screening and relaxations of candidate slabs, 3 runs (at most 112 atoms): from 31 s (1 face) to 92 s (7 faces) on 16 vCPUs (AMD EPYC), summing to 2.6 min.", "r²SCAN relaxation in a fixed cell, 4 runs (cell with vacuum, 4 steps): from 12 s (24 atoms, 49 k-points) to 40 s (32 atoms, 35 k-points) on 16 vCPUs (Intel Xeon), summing to 1.7 min.", "r²SCAN single point, 4 runs (cell with vacuum): from 14 s (24 atoms, 100 k-points) to 34 s (32 atoms, 70 k-points) on 16 vCPUs (Intel Xeon), summing to 93 s.", "r²SCAN single point, 3 runs (8 atoms): from 26 s (1,400 k-points) to 49 s (1,610 k-points) on 4 vCPUs (Intel Xeon), summing to 1.8 min.", "Together these used 1.7 vCPU-hours.", "These runs were for 4 cuts of its faces together."]}}